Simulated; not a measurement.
{"formula": "Li4MoO5", "space_group": "P-1", "property": "Seebeck coefficient against doping and temperature", "of": {"carriers": "holes"}, "method": {"name": "Boltzmann equation at a constant relaxation time, on HSE06's bands with spin–orbit coupling, as our own script fitted them to its levels and r²SCAN's", "program": "The DFT code and BoltzTraP2 26.3.1", "known_error": "In our only tests with gaps over 1 eV in r²SCAN, on three oxides and TiCoSb, whose gaps reach 2.2 eV, it fell short of all 14 measured coefficients, typically by a third."}, "notes": ["BoltzTraP2 interpolated the bands from 376 k-points that symmetry leaves distinct, and misses further points near the edges by about 1 meV.", "Each mass is that of one parabolic band with as many holes and the same conductivity or Seebeck coefficient.", "The values without an axis are for grains of all orientations side by side. In so low a symmetry the axes are the conductivity's principal ones, which are found anew at each doping and temperature.", "While one sign of carrier conducts, the coefficient depends on how the relaxation time changes with energy, and not on its length. The second set of values has scattering in proportion to the density of states, which in doped crystals missed measurements by more, nearly always falling short, and sometimes had the wrong sign.", "Doping only moves the Fermi level in the static crystal's bands, which is crude at 10²¹ per cm³. Phonon drag and polarons are left out, and whether the crystal can be so doped or so heated isn't calculated.", "The remaining notes are on the crystal's structure and ground state.", "A real form can lie above another if it is made at high pressure or temperature. DFT can also misrank two forms, as r²SCAN puts rutile above anatase, and hcp Co above bcc.", "In a wide-gap oxide of Ti, V, Nb, Ta, Mo or W, the gap in r²SCAN is typically 0 to 15% below the measured edge of absorption, by our tests."], "caution": "Some of these results are doubtful; see the notes after them.", "structure": {"cell": {"a": 5.045, "b": 5.111, "c": 7.652, "alpha": 107.93, "beta": 102.26, "gamma": 101.52}, "sites": [["Li", "1a", 0, 0, 0], ["Li", "1f", 0.5, 0, 0.5], ["Li", "2i", 0.0784, 0.1872, 0.703], ["Li", "2i", 0.1878, 0.3844, 0.3886], ["Li", "2i", 0.2809, 0.6046, 0.0986], ["Mo", "2i", 0.3979, 0.7678, 0.7824], ["O", "2i", 0.0755, 0.6069, 0.8447], ["O", "2i", 0.1696, 0.8125, 0.5753], ["O", "2i", 0.2759, 0.0129, 0.2479], ["O", "2i", 0.3688, 0.1782, 0.9595], ["O", "2i", 0.4504, 0.4259, 0.6614]], "relaxed_in": "r²SCAN", "starting_structure": "a measured one from the Crystallography Open Database"}, "values": {"net_doping_per_cm3": [1e+18, 1e+19, 1e+20, 1e+21], "seebeck_coefficient_microvolt_per_K": {"300 K": [750, 552, 355, 163], "600 K": [810, 612, 414, 216], "900 K": [847, 649, 450, 252]}, "seebeck_coefficient_with_scattering_by_density_of_states_microvolt_per_K": {"300 K": [696, 498, 303, 126], "600 K": [775, 577, 379, 184], "900 K": [817, 618, 420, 223]}, "seebeck_coefficient_by_axis_microvolt_per_K": {"best conducting": {"300 K": [750, 551, 354, 161], "600 K": [804, 606, 407, 209], "900 K": [839, 640, 442, 244]}, "second": {"300 K": [750, 551, 354, 162], "600 K": [810, 612, 414, 215], "900 K": [845, 647, 448, 250]}, "third": {"300 K": [757, 559, 362, 176], "600 K": [834, 635, 437, 242], "900 K": [879, 681, 483, 286]}}, "conductivity_over_relaxation_time_1e18_per_ohm_m_s": {"300 K": [0.0078, 0.078, 0.77, 7.2], "600 K": [0.0055, 0.055, 0.55, 5.1], "900 K": [0.0041, 0.041, 0.4, 3.8]}, "conductivity_over_relaxation_time_by_axis_1e18_per_ohm_m_s": {"best conducting": {"300 K": [0.011, 0.11, 1.1, 11], "600 K": [0.0079, 0.079, 0.78, 7.3], "900 K": [0.0056, 0.056, 0.56, 5.2]}, "second": {"300 K": [0.0093, 0.093, 0.92, 8.5], "600 K": [0.0066, 0.066, 0.65, 6.1], "900 K": [0.0048, 0.048, 0.48, 4.5]}, "third": {"300 K": [0.0026, 0.026, 0.26, 2.4], "600 K": [0.0021, 0.021, 0.21, 2.0], "900 K": [0.0017, 0.017, 0.17, 1.7]}}, "fermi_level_below_the_valence_band_top_eV": {"300 K": [-0.16, -0.1, -0.04, 0.03], "600 K": [-0.39, -0.27, -0.15, -0.02], "900 K": [-0.63, -0.45, -0.27, -0.09]}, "conductivity_mass_in_electron_masses": {"300 K": [3.6, 3.6, 3.7, 3.9], "600 K": [5.1, 5.1, 5.1, 5.5], "900 K": [6.9, 6.9, 7.0, 7.4]}, "seebeck_mass_in_electron_masses": {"300 K": [7.3, 7.3, 7.3, 6.9], "600 K": [5.8, 5.8, 5.8, 5.5], "900 K": [5.2, 5.2, 5.1, 5.0]}, "highest_power_factor_over_relaxation_time_1e10_W_per_m_K2_s": {"300 K": 19, "600 K": 24, "900 K": 24}, "doping_at_that_power_factor_per_cm3": {"300 K": 9e+20, "600 K": 1e+21, "900 K": 1e+21}, "seebeck_coefficient_at_that_power_factor_microvolt_per_K": {"300 K": 175, "600 K": 216, "900 K": 252}, "gap_of_these_bands_eV": 4.19}, "ground_state": {"method": "r²SCAN", "program": "dft", "energy_above_hull_meV_per_atom": 11, "magnetic_order": "none"}, "notes_on_the_results": {"notes": ["The bands are r²SCAN's, corrected by a fit to HSE06's own levels at 44 k-points. Near the edges the fit misses a point that is left out of it by about 6 meV, on average.", "The bands have a gap of 4.19 eV, against a gap of 3.14 eV in r²SCAN with spin–orbit coupling.", "Within 0.3 eV of their top, the valence bands have maxima at the zone-boundary point k = (0.5, 0, −0.5) (one valley), at a point near k = (0.13, 0.44, −0.05) (2 valleys, 0.01 eV lower), at a point near k = (−0.26, 0.01, 0.2) (2 valleys, 0.12 eV lower) and at Γ (one valley, 0.22 eV lower). Here k is in the reciprocal axes of the conventional cell. Valleys with a barrier of under 15 meV between them count as one.", "The highest power factor is sought among the dopings of 10¹⁷ to 10²¹ per cm³ that give the coefficient the carriers' own sign, and leave the Fermi level within 0.5 eV of the gap. At 600 and 900 K it is still rising at one of those limits.", "The remaining notes are on the crystal's structure and ground state.", "The crystal lies 11 meV per atom above another structure of this formula, one from OQMD in space group C2/c."]}, "run_times": {"this_property": ["r²SCAN+SOC single point with band energies, 6 runs (20 atoms, 60 k-points): from 9 s (bands at 14 k-points) to 48 s (bands at 109 k-points) on 16 vCPUs, summing to 2.7 min.", "Gaussian-process model of a hybrid's correction to the bands, 3 runs: 3 to 4 s each on 4 vCPUs (AMD EPYC), summing to 11 s.", "HSE06+SOC single point with band energies, 2 runs (20 atoms, 24 k-points, light settings): 1.7 min (bands at 18 k-points) and 2.4 min (bands at 12 k-points) on 16 vCPUs (Intel Xeon).", "BoltzTraP2, band interpolation and Boltzmann transport (20 atoms, 17 bands, 376 irreducible k-points): 7 s on 4 vCPUs (AMD EPYC).", "BoltzTraP2, band interpolation and search for valleys (20 atoms, 17 bands, 376 irreducible k-points): 3 s on 4 vCPUs (AMD EPYC).", "Together these used 1.8 vCPU-hours."]}}